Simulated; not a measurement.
{"formula": "CdFe2O4", "space_group": "Fd-3m", "property": "band gap and magnetic moments under pressure", "method": {"name": "r²SCAN+U (U = 2.5 eV on Fe), from cells of slightly less and more volume with the shape and atoms relaxed, at 0 K", "program": "dft", "known_error": "In our tests of r²SCAN on nine mostly stiff crystals without moments, the gap's dE/d ln V was on average 1.0 eV from the measured one and its dE/dP 7 meV per GPa, though a soft crystal's error per GPa can be many times that, and those tests say nothing of a magnet's slopes."}, "notes": ["The remaining notes are on the crystal's structure and ground state.", "In our tests on oxides, the gap in r²SCAN with a U missed measured ones by 0.5 eV on average, and was about as often too wide as too narrow.", "r²SCAN+U can choose the wrong magnetic order, or give one to a crystal that really has none."], "caution": "Some of these results are doubtful; see the notes after them.", "structure": {"origin_choice": 2, "cell": {"a": 8.733}, "sites": [["Cd", "8a", 0.125, 0.125, 0.125], ["Fe", "16d", 0.5, 0.5, 0.5], ["O", "32e", 0.2673, 0.2673, 0.2673]], "relaxed_in": "r²SCAN+U (U = 2.5 eV on Fe)", "starting_structure": "a calculated one from the Materials Project"}, "values": {"gap_slope_with_pressure_meV_per_GPa": -2.7, "gap_slope_with_log_volume_eV": 0.46, "least_direct_gap_slope_with_log_volume_eV": -0.05, "log_moment_slope_with_log_volume": 0.08, "hydrostatic_bulk_modulus_GPa": 170}, "ground_state": {"method": "r²SCAN+U", "program": "dft", "energy_above_hull_meV_per_atom": 15, "band_gap_eV": 2.4, "magnetic_order": "antiferromagnetic"}, "notes_on_the_results": {"notes": ["With 2% less and more volume (steps of 0.02 in ln V), and the shape and atoms relaxed, in the same magnetic order, the pressure changes by +3.56 and −3.26 GPa, which is a bulk modulus of 170 GPa.", "The r²SCAN+U gap changes by −11 meV when squeezed and by +8 meV when stretched, so dE/d ln V is 0.46 eV and dE/dP is −2.7 meV per GPa.", "The least direct gap changes by −3 meV when squeezed and by −4 meV when stretched, so its dE/d ln V is −0.05 eV and its dE/dP is 0.3 meV per GPa. The two sides differ, so that slope is rough.", "The integral of the spin density's size, which is 1.31 μB per atom, changes by −0.16% when squeezed and by +0.15% when stretched, so d ln m/d ln V is 0.08.", "A slope of under 1 eV in the volume is within the method's error, so even its sign is unsure.", "The remaining notes are on the crystal's structure and ground state.", "In its magnetic order, a distortion strains the crystal by up to 0.5%, which is averaged out in the structure that is given."]}, "run_times": {"this_property": ["r²SCAN+U relaxation in a fixed cell, 5 runs (28 atoms, 108 k-points, spin-polarised): from 26 s (1 step) to 61 s (4 steps) on 16 vCPUs (AMD EPYC), summing to 3.3 min.", "r²SCAN+U single point with band energies, 3 runs (28 atoms, 108 k-points, bands at 17 k-points, spin-polarised): 26 to 30 s each on 16 vCPUs (AMD EPYC), summing to 83 s.", "Together these used 75 vCPU-minutes."]}}